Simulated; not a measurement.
{"material": "I-42d SiO₂(001), distorted by relaxation, on Fm-3m NbN(100)", "what": "A dielectric film's permittivity, and the inverse capacitance of its ideal interface, calculated in r²SCAN+rVV10", "check_against_measurements": "The interface capacitance from this method failed its check against measurements, so it is only an ideal, abrupt interface's and shouldn't be taken for a real device's. On six measured capacitors it did worse than guessing, being about 60 m²/F too low for two of amorphous Al₂O₃, for which sapphire stood in, and from 7 too low to 9 too high for the others. The permittivities were far better than guessing, but also missed the bars that were set beforehand: the static one through a few crystals with soft modes, and the electronic one narrowly.", "cell": {"method": "Both lattices are from r²SCAN+rVV10 in VASP, and the electrode is strained to fit the film. This is the pair's smallest fit, whose faces needn't be those that would grow. The learned potential PET-MAD, with D3's dispersion, relaxed 32 placings and chose the endings and how the two lie. r²SCAN+rVV10 in our DFT code then relaxed the stack to 0.01 eV/Å, within any symmetry that it nearly had, and with the electrode's last 3 Å held where that potential left it. The DFT runs have no spin. It wasn't searched for unstable modes, and nothing tests whether the two would react.", "film": {"bulk_lattice_lengths_A": [4.886, 4.886, 7.298], "atoms": 72, "thickness_between_outer_atoms_A": 21.3, "plane_at_the_interface_before_relaxing": "2 O"}, "electrode": {"bulk_lattice_lengths_A": [4.404, 4.404, 4.404], "atoms": 50, "thickness_between_outer_atoms_A": 9.3, "plane_at_the_interface_before_relaxing": "5 Nb and 5 N", "strain_in_the_plane": "−0.8% and −0.8%"}, "shortest_distance_across": "1.97 Å, from the electrode's Nb to the film's O"}, "warnings": ["Some of these results are doubtful; see the notes after them."], "definitions": "The permittivity is along the film's normal. For a film of thickness t, 1/C per area is t/(ε ε₀) plus this one interface's inverse capacitance, and a capacitor's other interface adds its own. t counts from where the film would begin if all its atoms had the density of its middle, and each Å by which that plane is moved into the film adds 11.29/ε m²/F. A negative value only means that the film acts thinner than t. The added oxide thickness is the same quantity in Å of SiO₂. The electrode's imperfect screening is included. A small part of that, the Fermi level's rise within its bands, was worked out from its levels outside the program. Here t counts from 1.50 Å above the electrode's highest atom. Our DFT code's own output counts t from the input's dielectric_boundary, midway between the two sides, and lacks that small part, so it prints another value.", "with_relaxed_ions": {"method": "r²SCAN+rVV10, on 4×4 k-points with 0.15 eV of Gaussian smearing. A charged sheet over the film draws in 3×10¹² electrons per cm², and the values come from a straight line through the potential's change in the film. The ions relax in its field, at 0 K, with the film free along its normal and in shear but clamped in its plane. In it, freeing the ions lowered the inverse capacitance by over 2 m²/F, which is our sign to check it. Only the small part from the Fermi level's rise is taken from that run. For these values the stack was run again, after a tighter relaxation. That moved atoms up to 0.22 Å from the structure below, and for these values t counts from 1.42 Å above the highest atom under the film.", "program": "Our DFT code (PAW, with plane waves that fade out by 594 eV)", "known_error": "Untested on this build. The inverse capacitance failed its check. It can also be sensitive to how tightly a stack was relaxed.", "warnings": ["Some of these results are doubtful; see the notes after them."], "errors_from_the_lines_bend_and_any_leak_alone": {"permittivity": 0.09, "inverse_capacitance_m2_per_F": 0.6}, "static_permittivity": 4.14, "inverse_interface_capacitance_m2_per_F": 1.7, "added_oxide_thickness_A": 0.6, "notes_on_the_results": {"warnings": ["The gate stack's results may be far off because carriers in the film change the gate's field by 1.2%. The reported error estimates may not cover this. Try fewer carriers or a smaller smearing width. If the film atoms closest to the channel are conducting, move dielectric_boundary past them.", "The gate stack's results may be inaccurate because the permittivity varies by 2.1% near the middle of the film. Use a thicker film of one material, without pores that a solvent or its ions could enter.", "The structure below isn't a minimum, as a tighter relaxation moved atoms by up to 0.22 Å. The frozen values are from before that and the relaxed ones from after, so they differ by more than the ions' response."]}}, "with_frozen_ions": {"method": "r²SCAN+rVV10, on 4×4 k-points with 0.15 eV of Gaussian smearing. A charged sheet over the film draws in 3×10¹² electrons per cm², and the values come from a straight line through the potential's change in the film. The ions are frozen.", "program": "Our DFT code (PAW, 500 eV)", "known_error": "The permittivity was 5% too high on average, against 36 measured crystals. This inverse capacitance wasn't compared with measurements. A k-mesh twice as fine moved it by up to 0.3 m²/F on ten electrodes. VASP repeated it within 0.5 on five of the six stacks that had a value in both codes.", "warnings": ["Some of these results are doubtful; see the notes after them."], "errors_from_the_lines_bend_and_any_leak_alone": {"permittivity": 0.003, "inverse_capacitance_m2_per_F": 0.07}, "electronic_permittivity": 2.25, "inverse_interface_capacitance_m2_per_F": 2.9, "added_oxide_thickness_A": 1.0, "notes_on_the_results": {"warnings": ["The gate stack's results may be far off because 1.5% of the carriers leaked into the film. Try fewer carriers or a smaller smearing width. If the film atoms closest to the channel are conducting, move dielectric_boundary past them.", "The structure below isn't a minimum, as a tighter relaxation moved atoms by up to 0.22 Å. The frozen values are from before that and the relaxed ones from after, so they differ by more than the ions' response."]}}, "bulk_crystal": {"method": "The dielectric response of the film's bulk crystal in r²SCAN+rVV10, along the film's normal, at 0 K and in a fixed cell", "program": "our DFT code", "known_error": "Against measurements, the electronic value was 5% too high on average (41 crystals). The static one was a median of 5% off (43), but up to 60% too high where a mode is soft, and over three times too high in rutile.", "pressure_at_this_lattice_GPa": -0.3, "static_permittivity": 4.02, "electronic_permittivity": 2.21}, "structure": {"about": "As relaxed above. The first 72 atoms are the film's.", "cell_in_the_plane_A": [[4.886, 4.886], [-4.886, 4.886]], "symbols": "O Si O O Si O O Si O O Si O O Si O O Si O O Si O O Si O O Si O O Si O O Si O O Si O O Si O O Si O O Si O O Si O O Si O O Si O O Si O O Si O O Si O O Si O O Si O O Si O Nb N Nb N Nb N Nb N Nb N Nb N Nb N Nb N Nb N Nb N Nb N Nb N Nb N Nb N Nb N Nb N Nb N Nb N Nb N Nb N Nb N Nb N Nb N Nb N Nb N", "positions_A": "-1.20 7.47 38.19; -0.37 8.06 37.06; 1.44 1.91 36.14; -1.04 7.92 35.53; -2.48 7.50 35.01; 1.59 3.91 34.47; -2.38 6.41 33.82; 2.16 5.24 33.77; 3.39 4.81 32.83; -3.81 4.43 32.82; -0.17 0.03 31.92; -0.65 6.26 30.86; 0.84 4.03 31.06; 0.30 2.68 30.35; 1.40 2.10 29.33; -1.02 7.44 28.53; 2.31 2.57 28.08; 1.86 4.05 27.63; -2.78 6.45 26.84; 2.52 5.21 26.72; 3.68 4.51 25.84; -3.53 4.53 25.23; -0.13 -0.01 24.69; -0.37 6.32 23.87; 0.81 3.95 24.16; 0.24 2.68 23.35; 1.44 2.03 22.49; -1.05 7.21 21.46; 2.25 2.49 21.18; 1.86 4.02 20.84; -3.05 6.44 19.93; 2.44 5.13 19.81; 3.40 4.31 18.79; -3.82 4.59 18.24; -0.38 9.09 17.57; 0.80 4.77 16.92; -0.17 0.00 37.12; 0.06 1.46 36.72; 1.18 7.56 36.78; -1.06 2.57 36.79; -2.42 2.70 35.86; -2.34 4.05 34.98; 2.66 6.31 34.87; -2.44 4.82 33.57; -1.20 4.40 32.62; 0.98 5.91 32.88; -0.01 5.16 31.85; 0.00 1.56 31.46; -0.30 8.87 30.61; -0.14 7.44 29.88; 1.39 7.13 29.49; -1.04 3.12 29.55; 2.64 7.59 28.58; -2.71 3.96 27.69; 3.15 6.37 27.65; -2.50 4.92 26.41; -1.00 4.74 25.87; 1.38 5.89 25.80; 0.19 5.24 24.92; -0.31 1.55 24.36; -0.37 8.89 23.35; -0.07 7.43 22.73; 1.45 7.28 22.23; -0.95 3.20 22.39; -2.11 2.72 21.38; -2.37 3.91 20.34; 3.28 6.27 20.61; -2.65 5.04 19.24; -1.31 5.29 18.36; 1.19 5.94 19.17; 0.15 5.83 17.93; -0.10 7.34 17.24; 3.98 5.28 6.28; 2.02 6.25 6.00; 2.03 6.25 8.21; 3.98 5.28 8.41; 3.87 5.37 10.66; 1.93 6.23 10.41; 2.09 6.33 12.66; 3.96 5.27 12.77; 4.12 5.21 15.10; 2.06 6.28 14.90; -1.89 3.32 6.28; -3.84 4.30 6.00; -3.84 4.30 8.21; -1.88 3.32 8.41; -1.92 3.24 10.69; -3.85 4.31 10.62; -3.96 4.34 13.08; -1.95 3.45 12.85; -1.81 3.29 14.89; -3.67 4.28 15.30; 1.04 4.30 6.28; -0.91 5.28 6.00; -0.91 5.28 8.21; 1.05 4.30 8.41; 1.12 4.25 10.74; -0.86 5.15 10.41; -0.96 5.40 12.63; 1.00 4.37 12.90; 1.02 4.25 15.04; -0.93 5.35 14.86; 0.07 7.23 6.28; 3.00 3.32 6.00; 3.00 3.32 8.21; 0.07 7.23 8.41; 0.03 7.14 10.69; 3.08 3.35 10.44; 2.93 3.32 12.70; 0.09 7.29 12.84; 0.13 7.36 14.97; 2.97 3.32 14.98; -2.86 6.25 6.28; 0.07 2.35 6.00; 0.07 2.34 8.21; -2.86 6.25 8.41; -2.73 6.26 10.71; 0.12 2.33 10.60; 0.02 2.39 12.98; -2.93 6.26 12.90; -2.94 6.23 14.95; 0.05 2.33 15.32"}, "notes_on_the_results": {"warnings": ["In the film's middle, bonds have changed by 0.00 Å rms and the spacing by −3.2%. So it is no longer quite the named crystal."]}, "run_times": ["structure search with the learned potential PET-MAD and D3 (122 atoms): 308 s on 16 vCPUs (AMD EPYC).", "r²SCAN+rVV10 relaxation of the stack in our DFT code (122 atoms): 1,364 s on 16 vCPUs (AMD EPYC).", "r²SCAN+rVV10 gating of the stack with frozen ions in our DFT code (122 atoms): 481 s on 16 vCPUs (AMD EPYC).", "r²SCAN+rVV10 gating of the stack with relaxed ions in our DFT code (122 atoms): 1,570 s on 32 vCPUs (AMD EPYC).", "r²SCAN+rVV10 dielectric response of the bulk crystal in our DFT code (6 atoms): 30 s on 16 vCPUs (AMD EPYC).", "r²SCAN+rVV10 gating of the stack with relaxed ions in our DFT code (122 atoms): 4,517 s on 60 vCPUs (Intel Xeon)."]}